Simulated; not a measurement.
{"title": "H₂O breaking the Si–O back bond of (*O)₃Si(OH), with a second H₂O as the proton's relay, on α-cristobalite SiO₂(101) with 4.9 NH₂ per nm²", "sort": "cleavage of a back bond", "process": "chemical etching, by neutral molecules or atoms in a vacuum, with no ions, light or solvent", "equation": "(*O)₃Si(OH) + H₂O(g) + H₂O(g) → (*O)₂Si(OH)₂ + *OH + H₂O(g)", "notation": "A star marks an atom that is bound to the rest of the solid, a dot a dangling bond, and (g) one molecule or atom in the gas.", "surface": "α-cristobalite SiO₂(101) with 4.9 NH₂ per nm². On the reacting Si atom, OH took the place of NH₂.", "molecules": ["H₂O, water"], "series": [{"series": "A molecule breaks one of a surface atom's bonds (the etchant: H₂O; the surface: α-cristobalite SiO₂(101) with 4.9 NH₂ per nm²; the site: 1; the bond: to *O (a back bond); the atom's end groups: (OH); the atom's bonds to the solid: 3)", "what_changes": "the proton's relay", "here": "H₂O"}, {"series": "A molecule breaks one of a surface atom's bonds (the etchant: H₂O; the proton's relay: H₂O; the atom's end groups: (OH); the atom's bonds to the solid: 3; the kind of bond: one to the solid)", "what_changes": "the surface and its site, and where an atom has unlike bonds the one that breaks", "here": "α-cristobalite SiO₂(101) with 4.9 NH₂ per nm²; site 1; (*O)₃Si(OH); bond to *O (a back bond)"}, {"series": "A molecule breaks one of a surface atom's bonds (the etchant: H₂O; the proton's relay: H₂O; the surface: α-cristobalite SiO₂(101) with 4.9 NH₂ per nm²; the site: 1; the atom's end groups at first: (OH); the kind of bond: one to the solid; the earlier steps' gas: H₂O)", "what_changes": "the number of earlier steps on that atom", "here": "0, (*O)₃Si(OH), bond to *O (a back bond)"}], "method": {"slab": "The slab was cut from the bulk crystal, with two sheets of tetrahedra. Its lowest layers are held at the bulk's places, and their cut bonds are capped with H. Its top was annealed with the learned potential PET-MAD-S 1.6, and r²SCAN+rVV10 then chose among several forms. For this record DFT relaxed all but the 40 held atoms of the slab's 119 (Si₃₂N₇H₂₃O₅₇), in a periodic cell of 12.86 by 12.86 Å at 99° (1.63 nm²) that is 25 Å high. The cell's sides and the held atoms' places were set beforehand, with our DFT code, another plane-wave PAW code.", "dft": "Plane-wave PAW DFT in VASP 6.6.1, with a cutoff of 500 eV, the Γ point alone, Gaussian smearing of 0.01 eV and a dipole correction. Each gas is one molecule in a box, at the same cutoff. The PAW datasets are VASP's H_GW, N_GW_new, O_GW_new and Si, whose projectors are applied in real space on slabs. Structures were converged on r²SCAN+rVV10's own forces, to 0.03 eV/Å unless a doubt says otherwise, by our optimiser, in which a learned potential only chooses the next point. A few later relaxations took BFGS steps instead. Each energy is then a single point from a fresh start, with its total moment held at a whole number. Where a closed shell on a slab had orbitals that polarise easily, or a narrow gap, a start with opposed moments was tried too, and a triplet if that won, if the gap was narrow or, in r²SCAN+rVV10, if one atom had filled and empty levels close together. A molecule with a small gap was tried at other total moments. Other methods began from r²SCAN+rVV10's moments, and on a slab kept an open shell's total. The lowest state is given, and that search can miss a lower one. The values in HSE06-D3(BJ), rev-vdW-DF2 and RPBE are such single points on r²SCAN+rVV10's structures, and not those methods' own minima or saddles. RPBE has no dispersion term, so can put a state that dispersion binds, as it does a large adsorbed molecule, far too high. Short launches in RPBE start each run, seed its spins, and print the charges of r²SCAN+rVV10's orbitals, which they then hold still. Their energies and forces, of which VASP can warn, aren't used. HSE06's exact exchange is on VASP's coarser grid (PRECFOCK = Fast), which by an estimate puts about 1% of such cases off by 0.02 to 0.05 eV, or over 10% of a small value.", "search": "Paths were searched with the potential PET-MAD (PET-MAD-S 1.6, learned from r²SCAN without spin), with D3(BJ) added. From 3 choices of reacting atoms it relaxed 179 poses with the bonds half made, tried to climb from 27 of them to saddles, and drove the bonds from 16 other starts, and found 19 paths, repeats included. 9 of the lowest paths were then tried in DFT. The record gives one that runs downhill from the gas if there is one, and otherwise the lowest, preferring those without side reactions. Each saddle has a negative curvature in DFT, and was followed down on both sides. A lower path, or another reaction altogether, may exist. Any barrier between the gas and the path's start wasn't searched for in DFT. Beside those counts, a second search from 40 new starts, with another learned potential, offered DFT two further paths. The lowest product was also sought by a second search, from new starts. Adsorbed forms were then sought again, by 236 relaxations on PET-MAD, this time also keeping those in which a proton passes to a base. DFT relaxed none of the new forms.", "clusters": "A value “on a cluster” is the slab's in HSE06-D3(BJ), plus the named method's less HSE06-D3(BJ)'s on H10O6Si2, which is cut from each structure around the reacting atoms, with H on its 5 cut bonds. A gas is its own cluster. Those runs are PySCF's, all-electron and scalar-relativistic (X2C), with density fitting and no counterpoise correction. The functionals are in x2c-TZVPPall with added diffuse functions, and the VV10 and rVV10 terms are evaluated on densities that were converged without them. CCSD(T) is on restricted Hartree–Fock orbitals in x2c-TZVPPall, with a frozen core, and without the empty natural orbitals that MP2 and HSE06 hardly fill. MP2 adds those orbitals and the step to x2c-QZVPPall with diffuse functions, without extrapolating. Whatever the cluster leaves out, such as most of a molecule's binding by dispersion, stays the hybrid's. As a test of the cut, the change from r²SCAN+rVV10 to HSE06-D3(BJ) in the barrier differs by 0.03 eV between cluster and slab, or 2% of that value. In six steps of deposition, ωB97M-V's values on a cluster lay a mean 0.07 eV (6%) from its values on the whole slab in our DFT code, mostly binding more, and 0.19 eV (25%) for one adsorption.", "zero_point_terms": "They are harmonic, from the vibrations of 13 atoms at and around the reacting bonds, with all the others held. DFT's are from central differences of 0.03 Å, which soften the turning of an X–H, so that a free H₂'s or HF's reads up to about 200i cm⁻¹. "}, "known_errors": ["Where 17 saddles from the same search were set against experiments, mostly for small molecules on silicon and metals, r²SCAN+rVV10's energy from the gas was off by 0.38 eV on average (70% of their mean size), and too low in 16. Against seven measured activation energies of eliminations from silanes, halodisilanes and germanes in the gas, r²SCAN+rVV10 with zero-point terms was off by 0.18 eV on average (8%), and missed our mark on the changes between like reactions (0.28 eV off, or about 100% of their mean size). On those molecules ωB97M-V (7%) and CCSD(T) (5%) met our marks. The highest step of one atom's removal didn't predict the measured activation energies of eight whole etches of Si and SiO₂, and missed our mark. Three of those, all by halogens or their atoms, had a stage for which no path to a stable product was found, and the other five were off by 0.8 eV on average (about 80%). These checks, and any counts of repeated searches, are from calculations in our DFT code, another code. The quickest 26 of 28 steps that were searched afresh in both codes had the same sort of outcome, though in one a search found only a part of the path. Their r²SCAN+rVV10 barriers and other energies differed by a mean 0.018 eV (under 2%), and by at most 0.05 eV but for two reaction energies (0.13 and 0.28 eV), whose searches probably found different products. The other 2 weren't compared.", "In a random 44 steps with a whole barrier, a harder search from another seed moved that by a mean 0.04 eV (3%), and lowered no highest saddle by over 0.05 eV, but in two it found only a barrier 0.3 or 0.5 eV (5 or 48%) higher. Of eight with a partial or stray path, it lowered one by 1.05 eV (75% of those barriers' mean). Of 11 with no barrier, it gave a saddle in one. ", "Energies are electronic ones, extrapolated to no smearing, with no zero-point, thermal or entropy terms and no spin–orbit coupling. They hold for this slab and coverage, and the slab's size wasn't varied for this case.", "A lower adsorbed form may still lie nearby. "], "doubts": ["Some of these results are doubtful; see the notes after them."], "reacting_bonds": {"mechanism_searched": "The reacting Si atom gains OH, and the O atom from which it parts gains H. The proton goes by way of a second H₂O, which takes it and gives up one of its own.", "site_and_mechanism": "by a relay", "bonds_to_form": ["Si81–O120", "O123–H121", "O85–H124"], "bonds_to_break": ["O120–H121", "O123–H124", "Si81–O85"]}, "outcome": "One saddle was found on the path. The step's largest rise is from the adsorbed complex to the products apart.", "values": [{"quantity": "barrier", "definition": "The energy of the saddle less that of the adsorbed complex. The path itself starts 0.04 eV above the latter, and no barrier between those two was calculated.", "eV": {"r²SCAN+rVV10": 1.63, "CCSD(T) on a cluster": 1.94, "HSE06-D3(BJ)": 1.81, "rev-vdW-DF2": 1.58, "RPBE": 2.12, "ωB97M-V on a cluster": 1.84}, "agreement": "The slab's 3 methods with dispersion span 0.23 eV, or 14% of r²SCAN+rVV10's value.", "zero_point_term_to_add_eV": {"r²SCAN+rVV10": -0.09}}, {"quantity": "saddle's energy from the gas", "definition": "The energy of the saddle less that of the reactants apart. It's negative where the saddle lies below the gas's level.", "eV": {"r²SCAN+rVV10": 0.39, "CCSD(T) on a cluster": 0.85, "HSE06-D3(BJ)": 0.65, "rev-vdW-DF2": 0.49, "RPBE": 1.66, "ωB97M-V on a cluster": 0.73}, "agreement": "The slab's 3 methods with dispersion agree on the sign, and span 0.26 eV, or 67% of r²SCAN+rVV10's value. RPBE, without dispersion, has the same sign as r²SCAN+rVV10.", "zero_point_term_to_add_eV": {"r²SCAN+rVV10": 0.12}}, {"quantity": "reverse barrier", "definition": "The energy of the saddle less that of the path's end.", "eV": {"r²SCAN+rVV10": 0.37, "CCSD(T) on a cluster": 0.58, "HSE06-D3(BJ)": 0.44, "rev-vdW-DF2": 0.28, "RPBE": 0.46, "ωB97M-V on a cluster": 0.55}, "agreement": "The slab's 3 methods with dispersion span 0.16 eV, or 43% of r²SCAN+rVV10's value.", "zero_point_term_to_add_eV": {"r²SCAN+rVV10": -0.1}}, {"quantity": "largest rise", "definition": "Each method's own largest rise from one state to a later one, between the reactants and the products, among the states that it calculated. In r²SCAN+rVV10 it's from the adsorbed complex to the products apart. In r²SCAN+rVV10 its surface after the step lies 0.61 eV above the lowest product found, so a better way to the gas may need up to that much less.", "eV": {"r²SCAN+rVV10": 1.71, "CCSD(T) on a cluster": 1.94, "HSE06-D3(BJ)": 1.81, "rev-vdW-DF2": 1.68, "RPBE": 2.12, "ωB97M-V on a cluster": 1.84}, "agreement": "The slab's 3 methods with dispersion span 0.13 eV, or 8% of r²SCAN+rVV10's value.", "zero_point_term_to_add_eV": {"r²SCAN+rVV10": -0.11}}, {"quantity": "adsorption energy", "definition": "The energy of the adsorbed complex less that of the reactants apart. It's negative where the gas binds, before it reacts. Only places near the reacting sites were searched.", "eV": {"r²SCAN+rVV10": -1.24, "CCSD(T) on a cluster": -1.09, "HSE06-D3(BJ)": -1.16, "rev-vdW-DF2": -1.09, "RPBE": -0.45, "ωB97M-V on a cluster": -1.11}, "agreement": "The slab's 3 methods with dispersion agree on the sign, and span 0.15 eV, or 12% of r²SCAN+rVV10's value. RPBE, without dispersion, has the same sign as r²SCAN+rVV10.", "zero_point_term_to_add_eV": {"r²SCAN+rVV10": 0.21}}, {"quantity": "reaction energy", "definition": "The energy of the products apart less that of the reactants apart. It's negative where the step releases energy. The surface after was relaxed from this path's end, and may not be in its lowest form.", "eV": {"r²SCAN+rVV10": 0.47, "CCSD(T) on a cluster": 0.61, "HSE06-D3(BJ)": 0.54, "rev-vdW-DF2": 0.58, "RPBE": 1.21, "ωB97M-V on a cluster": 0.58}, "agreement": "The slab's 3 methods with dispersion agree on the sign, and span 0.11 eV, or 23% of r²SCAN+rVV10's value. RPBE, without dispersion, has the same sign as r²SCAN+rVV10.", "zero_point_term_to_add_eV": {"r²SCAN+rVV10": 0.1}}, {"quantity": "reaction energy to the lowest product found", "definition": "The same equation's energy, to the lowest product of a separate search over sites and conformers, which a learned potential proposed and DFT relaxed. No path to that product was calculated. This case's series take this value. Its route or site: by a relay. In it O57 is bonded to H124 and Si53; Si81 is bonded to O78, O118, O85 and O120; O120 is bonded to H122 and Si81; H124 is bonded to O57.", "eV": {"r²SCAN+rVV10": -0.14, "HSE06-D3(BJ)": -0.02, "rev-vdW-DF2": -0.05, "RPBE": 0.39}, "agreement": "The slab's 3 methods with dispersion agree on the sign, and span 0.12 eV, or 86% of r²SCAN+rVV10's value. RPBE, without dispersion, has the opposite sign to r²SCAN+rVV10."}, {"quantity": "reaction energy before anything leaves", "definition": "The energy of the path's end less that of the reactants apart. In r²SCAN+rVV10 the path's end lies 0.43 eV above the lowest adsorbed product found.", "eV": {"r²SCAN+rVV10": 0.02, "CCSD(T) on a cluster": 0.27, "HSE06-D3(BJ)": 0.21, "rev-vdW-DF2": 0.21, "RPBE": 1.2, "ωB97M-V on a cluster": 0.17}, "agreement": "The slab's 3 methods with dispersion agree on the sign, and span 0.19 eV.", "zero_point_term_to_add_eV": {"r²SCAN+rVV10": 0.22}}, {"quantity": "desorption energy of what leaves", "definition": "The energy of the products apart less that of the path's end. It includes the surface's relaxation afterwards, and no barrier to it was searched for. In r²SCAN+rVV10 its surface after the step lies 0.61 eV above the lowest product found, so a better way to the gas may need up to that much less. In r²SCAN+rVV10 the path's end lies 0.43 eV above the lowest adsorbed product found.", "eV": {"r²SCAN+rVV10": 0.45, "CCSD(T) on a cluster": 0.34, "HSE06-D3(BJ)": 0.33, "rev-vdW-DF2": 0.38, "RPBE": 0.0, "ωB97M-V on a cluster": 0.4}, "agreement": "The slab's 3 methods with dispersion agree on the sign, and span 0.12 eV, or 27% of r²SCAN+rVV10's value.", "zero_point_term_to_add_eV": {"r²SCAN+rVV10": -0.12}}, {"quantity": "reaction energy to the lowest adsorbed product found", "definition": "The energy of a lower form of the path's end less that of the reactants apart. DFT had met it in this case's searches, and relaxed it again, but no path to it is given. The atoms that are to leave lie up to 1.6 Å from their places at the path's end, and the others up to 2.1 Å. No bond's length differs by over 15%. This adsorbed product's surface isn't in the lowest product's form, on which a lower adsorbed state probably exists.", "eV": {"r²SCAN+rVV10": -0.4, "HSE06-D3(BJ)": -0.28, "rev-vdW-DF2": -0.21, "RPBE": 0.82}, "agreement": "The slab's 3 methods with dispersion agree on the sign, and span 0.19 eV, or 48% of r²SCAN+rVV10's value. RPBE, without dispersion, has the opposite sign to r²SCAN+rVV10.", "zero_point_term_to_add_eV": {"r²SCAN+rVV10": 0.22}}, {"quantity": "desorption energy from the lowest adsorbed product found", "definition": "The energy of the products apart less that of this adsorbed product. It includes the surface's relaxation afterwards, and no barrier to it was searched for. It ends at the path's own surface after the step. In r²SCAN+rVV10 its surface after the step lies 0.61 eV above the lowest product found, so a better way to the gas may need up to that much less.", "eV": {"r²SCAN+rVV10": 0.87, "HSE06-D3(BJ)": 0.82, "rev-vdW-DF2": 0.79, "RPBE": 0.39}, "agreement": "The slab's 3 methods with dispersion agree on the sign, and span 0.08 eV, or 9% of r²SCAN+rVV10's value. RPBE, without dispersion, has the same sign as r²SCAN+rVV10.", "zero_point_term_to_add_eV": {"r²SCAN+rVV10": -0.13}}], "rate_constants": {"about": "log₁₀ of rates in s⁻¹ over one saddle at one site, by harmonic transition-state theory. Each takes its method's energies, and r²SCAN+rVV10's quantum vibrations of the atoms that the zero-point terms cover, with those under 50 cm⁻¹ raised to that. The spread is that of the methods with dispersion. It isn't the whole error, since tunnelling, other paths, anharmonic motion and the other atoms' entropy are left out. None is given where a barrier is too low for the theory, or from a molecule that the method binds by under 3kT. They haven't been checked against measurements, and aren't rates of growth or etching.", "tables": [{"of": "From the adsorbed complex over the saddle. The molecule can desorb instead, so this doesn't rank gases by how readily they react.", "rates": [{"celsius": 25, "log10_per_second": {"r²SCAN+rVV10": -14.3, "CCSD(T) on a cluster": -19.5, "HSE06-D3(BJ)": -17.3, "rev-vdW-DF2": -13.4, "RPBE": -22.4, "ωB97M-V on a cluster": -17.7}, "spread_in_decades": 6.1}, {"celsius": 250, "log10_per_second": {"r²SCAN+rVV10": -3.2, "CCSD(T) on a cluster": -6.2, "HSE06-D3(BJ)": -5.0, "rev-vdW-DF2": -2.8, "RPBE": -7.9, "ωB97M-V on a cluster": -5.2}, "spread_in_decades": 3.4}, {"celsius": 600, "log10_per_second": {"r²SCAN+rVV10": 2.6, "CCSD(T) on a cluster": 0.8, "HSE06-D3(BJ)": 1.5, "rev-vdW-DF2": 2.9, "RPBE": -0.2, "ωB97M-V on a cluster": 1.4}, "spread_in_decades": 2.1}]}, {"of": "Backwards from the path's end over the saddle. The molecule can desorb instead, so this doesn't rank gases by how readily they react.", "rates": [{"celsius": 25, "log10_per_second": {"r²SCAN+rVV10": 7.5, "CCSD(T) on a cluster": 3.9, "HSE06-D3(BJ)": 6.2, "rev-vdW-DF2": 8.9, "RPBE": null, "ωB97M-V on a cluster": 4.4}, "spread_in_decades": 5.0}, {"celsius": 250, "log10_per_second": {"r²SCAN+rVV10": 9.2, "CCSD(T) on a cluster": 7.2, "HSE06-D3(BJ)": 8.5, "rev-vdW-DF2": 10.1, "RPBE": null, "ωB97M-V on a cluster": 7.5}, "spread_in_decades": 2.9}, {"celsius": 600, "log10_per_second": {"r²SCAN+rVV10": 10.1, "CCSD(T) on a cluster": null, "HSE06-D3(BJ)": null, "rev-vdW-DF2": 10.6, "RPBE": null, "ωB97M-V on a cluster": 9.1}}]}]}, "states": {"about": "All of these are r²SCAN+rVV10's, unless a key names another method. An atom's number is its place in the cell, and a bonded neighbour is any atom within about 1.3 times the sum of the covalent radii, which at a saddle can be a mere contact. Energies count from the surface before the step, with any arriving gas far away. An imaginary wavenumber is from DFT's curvature along a direction that the optimiser's model gave, so its size is roughly a lower limit. Stiff vibrations are the harmonic ones above 1300 cm⁻¹, of the atoms around the reacting bonds alone. A slab's gap and edges are those of the whole thin slab at its k-points, surface states and underside included, so they aren't the material's own. Where a molecule has no bound empty level, its LUMO is a state of its box. The dipole is the whole cell's, and is positive where its positive end is on top. Bader's charges are from VASP's smooth valence density, in basins that critic2 found, and in tests lay up to 0.23 e from those of our DFT code (about 6% of Si's, and 10% of H's). ", "in_order": [{"state": "the surface before the step", "is": "a minimum", "lengths_Å": {"Si81–O85": 1.62}, "stiff_vibrations_per_cm": [3503], "bonded_neighbours_Å": {"Si81": "O85 1.62, O78 1.62, O57 1.62, O118 1.63", "O85": "Si81 1.62, Si61 1.62"}, "bader_charges_e": {"Si81": 3.24, "O85": -1.62}, "gap_eV": {"r²SCAN+rVV10": 5.52, "HSE06-D3(BJ)": 6.18}, "band_edges_from_the_vacuum_eV": {"r²SCAN+rVV10": {"highest_filled": -6.13, "lowest_empty": -0.61}, "HSE06-D3(BJ)": {"highest_filled": -6.9, "lowest_empty": -0.72}}, "dipole_e_Å": 1.08, "angles_deg": {"Si81–O85–Si61": 138}}, {"state": "the first arriving gas", "is": "a molecule of H₂O", "lengths_Å": {"O120–H121": 0.96}, "stiff_vibrations_per_cm": [1629, 3778, 3882], "bonded_neighbours_Å": {"O120": "H121 0.96, H122 0.96", "H121": "O120 0.96"}, "bader_charges_e": {"O120": -1.25, "H121": 0.62}, "homo_lumo_gap_eV": {"r²SCAN+rVV10": 7.19, "HSE06-D3(BJ)": 7.95}}, {"state": "the second arriving gas", "is": "a molecule of H₂O", "lengths_Å": {"O123–H124": 0.96}, "stiff_vibrations_per_cm": [1629, 3778, 3882], "bonded_neighbours_Å": {"O123": "H124 0.96, H125 0.96", "H124": "O123 0.96"}, "bader_charges_e": {"O123": -1.25, "H124": 0.62}, "homo_lumo_gap_eV": {"r²SCAN+rVV10": 7.19, "HSE06-D3(BJ)": 7.95}}, {"state": "the adsorbed complex", "is": "a minimum off the path, the lowest that was found with the gas whole, which may lie at another site", "energy_eV": -1.24, "lengths_Å": {"O123–H121": 2.82, "O120–H121": 0.96, "O123–H124": 0.98, "O123–H119": 1.56, "H125–N98": 1.83}, "stiff_vibrations_per_cm": [1635, 1679, 2822, 3288, 3390, 3471, 3813], "bonded_neighbours_Å": {"N98": "H106 1.01, H102 1.02, Si74 1.72", "H119": "O118 1.01", "O120": "H121 0.96, H122 0.98", "H121": "O120 0.96", "O123": "H124 0.98, H125 0.99", "H124": "O123 0.98", "H125": "O123 0.99"}, "bader_charges_e": {"N98": -1.68, "H119": 0.7, "O120": -1.28, "H121": 0.62, "O123": -1.32, "H124": 0.65, "H125": 0.64, "sum over the atoms from the gas": -0.04}, "gap_eV": {"r²SCAN+rVV10": 5.56, "HSE06-D3(BJ)": 6.28}, "dipole_e_Å": 0.82}, {"state": "the path's start", "is": "a minimum", "energy_eV": -1.2, "lengths_Å": {"Si81–O120": 3.51, "O123–H121": 1.87, "O85–H124": 2.03, "O120–H121": 0.98, "O123–H124": 0.97, "Si81–O85": 1.64}}, {"state": "the saddle", "is": "a saddle", "energy_eV": 0.39, "lengths_Å": {"Si81–O120": 1.79, "O123–H121": 1.11, "O85–H124": 1.33, "O120–H121": 1.33, "O123–H124": 1.13, "Si81–O85": 1.82}, "angles_deg": {"H121–O120–Si81": 108, "O85–Si81–O120": 80, "O120–H121–O123": 151, "H124–O123–H121": 85, "O123–H124–O85": 160, "Si81–O85–H124": 104}, "imaginary_wavenumber_per_cm": 723, "stiff_vibrations_per_cm": [1426, 1463, 1568, 1610, 2174, 3411, 3607, 3814], "bonded_neighbours_Å": {"Si81": "O78 1.65, O57 1.66, O118 1.70, O120 1.79, O85 1.82", "O85": "Si61 1.63, Si81 1.82", "O120": "H122 0.96, Si81 1.79", "H121": "O123 1.11", "O123": "H125 0.98, H121 1.11, H124 1.13", "H124": "O123 1.13"}, "bader_charges_e": {"Si81": 3.25, "O85": -1.55, "O120": -1.44, "H121": 0.67, "O123": -1.28, "H124": 0.65}, "gap_eV": {"r²SCAN+rVV10": 5.3, "HSE06-D3(BJ)": 5.96}, "dipole_e_Å": 1.25}, {"state": "the path's end", "is": "a minimum", "energy_eV": 0.02, "lengths_Å": {"Si81–O120": 1.67, "O123–H121": 0.98, "O85–H124": 0.98, "O120–H121": 1.91, "O123–H124": 1.8, "Si81–O85": 2.47}, "stiff_vibrations_per_cm": [1639, 3210, 3419, 3571, 3697, 3794], "bonded_neighbours_Å": {"Si81": "O57 1.62, O78 1.64, O118 1.64, O120 1.67", "O85": "H124 0.98, Si61 1.61", "O120": "H122 0.96, Si81 1.67", "H121": "O123 0.98", "O123": "H125 0.97, H121 0.98", "H124": "O85 0.98"}, "bader_charges_e": {"Si81": 3.23, "O85": -1.47, "O120": -1.43, "H121": 0.69, "O123": -1.31, "H124": 0.66}, "gap_eV": {"r²SCAN+rVV10": 5.38, "HSE06-D3(BJ)": 6.05}, "dipole_e_Å": 1.11}, {"state": "the surface after the step", "is": "a minimum", "lengths_Å": {"Si81–O120": 1.65, "O85–H124": 0.98, "Si81–O85": 3.43}, "stiff_vibrations_per_cm": [2922, 3366, 3857], "bonded_neighbours_Å": {"Si81": "O57 1.61, O118 1.62, O78 1.63, O120 1.65", "O85": "H124 0.98, Si61 1.61", "O120": "H122 0.96, Si81 1.65", "H124": "O85 0.98"}, "bader_charges_e": {"Si81": 3.23, "O85": -1.55, "O120": -1.47, "H124": 0.73}, "gap_eV": {"r²SCAN+rVV10": 5.38, "HSE06-D3(BJ)": 6.02}, "band_edges_from_the_vacuum_eV": {"r²SCAN+rVV10": {"highest_filled": -5.92, "lowest_empty": -0.55}, "HSE06-D3(BJ)": {"highest_filled": -6.68, "lowest_empty": -0.67}}, "dipole_e_Å": 1.3}, {"state": "the leaving gas", "is": "a molecule of H₂O", "lengths_Å": {"O123–H121": 0.96}, "stiff_vibrations_per_cm": [1631, 3782, 3885], "bonded_neighbours_Å": {"H121": "O123 0.96", "O123": "H125 0.96, H121 0.96"}, "bader_charges_e": {"H121": 0.61, "O123": -1.22}, "homo_lumo_gap_eV": {"r²SCAN+rVV10": 7.2, "HSE06-D3(BJ)": 7.96}}]}, "structures": {"about": "Positions in Å of the reacting groups and the atoms that hold them, with the vacuum along +z. The minima and saddles are r²SCAN+rVV10's. The slab is periodic in its plane, so two bonded atoms may be printed a cell apart.", "the path's start": "O57 5.36 11.10 11.67; Si61 7.43 14.01 11.86; O78 3.85 13.13 12.37; Si81 5.13 12.23 12.80; O85 6.41 13.24 12.87; O118 4.90 11.52 14.23; O120 3.37 13.14 15.70; H121 3.99 13.88 15.57; H122 2.60 13.40 15.15; O123 5.08 15.13 14.71; H124 5.69 14.56 14.23; H125 4.46 15.43 14.02", "the saddle": "O57 5.67 11.42 11.72; Si61 7.37 14.05 11.85; O78 3.75 13.14 12.46; Si81 4.98 12.19 13.02; O85 6.25 13.49 12.89; O118 4.24 10.76 13.56; O120 5.08 12.69 14.74; H121 4.95 14.01 14.80; H122 4.53 12.10 15.26; O123 5.16 15.03 14.41; H124 5.76 14.49 13.62; H125 4.38 15.37 13.94", "the path's end": "O57 5.52 11.21 11.87; Si61 7.51 14.13 11.77; O78 3.72 12.98 12.53; Si81 4.72 11.83 13.13; O85 6.45 13.56 12.85; O118 3.88 10.54 13.71; O120 5.35 12.33 14.59; H121 4.94 14.17 14.90; H122 5.03 11.71 15.25; O123 5.09 15.10 14.66; H124 6.14 14.21 13.51; H125 4.37 15.33 14.06"}, "notes_on_the_results": {"doubts": ["Its top sheet keeps the crystal's tilts. In r²SCAN+rVV10 another pattern of tilts is lower, by 9 meV for each NH₂.", "Another proposed path, which might be lower, came to nothing in DFT. The path has a hump, at which no saddle was found."]}, "run_times": ["relaxations with the learned potential PET-MAD and D3(BJ) (119 atoms): 154 s on 8 vCPUs (AMD EPYC).", "search for the lowest product with the learned potential PET-MAD and D3(BJ), 2 runs (122 to 125 atoms): 515 to 538 s each on 16 vCPUs (AMD EPYC).", "search for the step's paths with the learned potential PET-MAD and D3(BJ) (125 atoms): 5,764 s on 16 vCPUs (AMD EPYC).", "starts for a second search with the learned potential PET-MAD and D3(BJ) (125 atoms): 464 s on 8 vCPUs (AMD EPYC).", "searches for saddles and their ends with a learned potential, and not DFT (125 atoms): 205 s on one shared H100.", "single points on a second search's paths with the learned potential PET-MAD and D3(BJ) (125 atoms): 276 s on 4 vCPUs (Intel Xeon).", "first guesses at the step's saddles with the learned potential PET-MAD and D3(BJ) (122 atoms): 469 s on 16 vCPUs (AMD EPYC).", "relaxations with a learned potential, and not DFT (122 atoms): 55 s on one shared H100.", "checks of the proposed structures with the learned potential PET-MAD and D3(BJ) (122 atoms): 22 s on 8 vCPUs (AMD EPYC).", "search for adsorbed complexes with the learned potential PET-MAD and D3(BJ), 2 runs (125 atoms): 943 to 947 s each on 16 vCPUs (AMD EPYC).", "single points of a molecule or a capped cluster in HSE06-D3(BJ), ωB97M-V, r²SCAN+rVV10, in a triple-zeta basis, in PySCF, 7 runs (3 to 18 atoms): 9 to 151 s each on 8 vCPUs (AMD EPYC).", "CCSD(T) of a molecule or a capped cluster in a triple-zeta basis, with MP2 in a quadruple-zeta one, in PySCF, 3 runs (3 to 12 atoms): 6 to 139 s each on 8 vCPUs (AMD EPYC).", "CCSD(T) of a molecule or a capped cluster in a triple-zeta basis, with MP2 in a quadruple-zeta one, in PySCF, 4 runs (15 to 18 atoms): 230 to 467 s each on 16 vCPUs (AMD EPYC)."]}